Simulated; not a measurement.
{"formula": "RbSm2CuSe4", "space_group": "Cmcm", "property": "infrared spectrum", "method": {"name": "r²SCAN+rVV10, from the harmonic vibrations at Γ and the Born charges, with the response to a field in r²SCAN", "program": "our DFT code", "known_error": "In our tests of r²SCAN on 200 measured infrared and Raman lines of 41 crystals, half of the frequencies were within 1.6% and nine in ten within 7%, soft ones worst, but no intensity was compared with a measurement; none of those tests used our PAW files with 4f in the core."}, "notes": ["By symmetry, the optical modes are 7Ag + 5B1g + 2B2g + 7B3g, seen in Raman spectra alone; 8B1u + 8B2u + 5B3u, seen in infrared spectra alone; and 3Au, seen in neither.", "Only a few kinds of bond are examined in naming a mode's motion, so it may also stretch others.", "The lines are at their harmonic, transverse frequencies. Stability away from Γ wasn't calculated. Intensities are areas, averaged over directions and for a mole of the formula as it's written. A relative one has the largest as 100, and is null where symmetry forbids the line. Brackets give the direction of the field that is absorbed. Only the main shares of the kinetic energy are given.", "The remaining notes are on the crystal's structure and ground state.", "Sm is calculated as trivalent, with its 4f electrons held in the core, so their moment and levels are left out. Its PAW file is pslibrary's, regenerated with an added f projector that was set by agreement with VASP.", "Sm's empty 4f level may really lie below the conduction band, and narrow the gap.", "r²SCAN+rVV10 puts Cu's and Ag's filled d levels too high, so such a compound's gap is typically 0.6 to 1.1 eV too narrow, and can close."], "caution": "Some of these results are doubtful; see the notes after them.", "structure": {"cell": {"a": 4.165, "b": 14.339, "c": 14.424}, "sites": [["Rb", "4c", 0, 0.1086, 0.25], ["Sm", "8f", 0, 0.3652, 0.0628], ["Cu", "4c", 0, 0.838, 0.25], ["Se", "4a", 0, 0, 0], ["Se", "4c", 0, 0.43, 0.25], ["Se", "8f", 0, 0.2638, 0.6132]], "relaxed_in": "r²SCAN+rVV10", "starting_structure": "a measured one from the Crystallography Open Database"}, "values": {"infrared_active_lines": 21, "strongest_line_cm-1": 167, "its_intensity_km_per_mol": 435, "total_intensity_km_per_mol": 1761, "highest_polar_longitudinal_frequency_cm-1": 216, "lines": [{"frequency_cm-1": 28, "symmetry": "B1u (∥ c)", "relative_intensity": 1, "raman_active": false, "kinetic_energy": "Se 43%, Sm 42%"}, {"frequency_cm-1": 39, "symmetry": "Au", "relative_intensity": null, "raman_active": false, "kinetic_energy": "Sm 63%, Se 37%"}, {"frequency_cm-1": 49, "symmetry": "B1g", "relative_intensity": null, "raman_active": true, "kinetic_energy": "Se 34%, Cu 32%, Rb 21%"}, {"frequency_cm-1": 61, "symmetry": "Ag", "relative_intensity": null, "raman_active": true, "kinetic_energy": "Rb 37%, Se 35%, Cu 20%"}, {"frequency_cm-1": 61, "symmetry": "B3u (∥ a)", "relative_intensity": 2, "raman_active": false, "kinetic_energy": "Cu 45%, Se 30%, Sm 20%"}, {"frequency_cm-1": 64, "symmetry": "B3g", "relative_intensity": null, "raman_active": true, "kinetic_energy": "Rb 73%, Sm 18%"}, {"frequency_cm-1": 66, "symmetry": "B2u (∥ b)", "relative_intensity": 1, "raman_active": false, "kinetic_energy": "Se 88%"}, {"frequency_cm-1": 68, "symmetry": "B1g", "relative_intensity": null, "raman_active": true, "kinetic_energy": "Sm 57%, Cu 23%, Se 19%"}, {"frequency_cm-1": 68, "symmetry": "B2g", "relative_intensity": null, "raman_active": true, "kinetic_energy": "Sm 82%, Se 18%"}, {"frequency_cm-1": 72, "symmetry": "B1u (∥ c)", "relative_intensity": 8, "raman_active": false, "kinetic_energy": "Se 61%, Sm 22%, Rb 16%"}, {"frequency_cm-1": 73, "symmetry": "B2u (∥ b)", "relative_intensity": 0, "raman_active": false, "kinetic_energy": "Se 48%, Sm 28%, Cu 21%"}, {"frequency_cm-1": 78, "symmetry": "B3g", "relative_intensity": null, "raman_active": true, "kinetic_energy": "Sm 63%, Se 19%, Rb 17%"}, {"frequency_cm-1": 80, "symmetry": "B1u (∥ c)", "relative_intensity": 0, "raman_active": false, "kinetic_energy": "Rb 56%, Se 29%"}, {"frequency_cm-1": 91, "symmetry": "B3u (∥ a)", "relative_intensity": 0, "raman_active": false, "kinetic_energy": "Rb 77%"}, {"frequency_cm-1": 91, "symmetry": "B1g", "relative_intensity": null, "raman_active": true, "kinetic_energy": "Rb 72%"}, {"frequency_cm-1": 98, "symmetry": "B3g", "relative_intensity": null, "raman_active": true, "kinetic_energy": "Cu 75%, Se 23%"}, {"frequency_cm-1": 98, "symmetry": "Ag", "relative_intensity": null, "raman_active": true, "kinetic_energy": "Cu 41%, Sm 29%, Rb 18%"}, {"frequency_cm-1": 100, "symmetry": "B2u (∥ b)", "relative_intensity": 0, "raman_active": false, "kinetic_energy": "Rb 66%, Sm 22%"}, {"frequency_cm-1": 106, "symmetry": "B1u (∥ c)", "relative_intensity": 10, "raman_active": false, "kinetic_energy": "Cu 58%, Sm 27%"}, {"frequency_cm-1": 109, "symmetry": "Ag", "relative_intensity": null, "raman_active": true, "kinetic_energy": "Sm 71%, Se 24%"}, {"frequency_cm-1": 110, "symmetry": "B3g", "relative_intensity": null, "raman_active": true, "kinetic_energy": "Sm 50%, Se 40%"}, {"frequency_cm-1": 116, "symmetry": "B2u (∥ b)", "relative_intensity": 24, "raman_active": false, "kinetic_energy": "Sm 39%, Cu 36%"}, {"frequency_cm-1": 121, "symmetry": "Ag", "relative_intensity": null, "raman_active": true, "kinetic_energy": "Rb 41%, Sm 35%, Se 23%"}, {"frequency_cm-1": 127, "symmetry": "Au", "relative_intensity": null, "raman_active": false, "kinetic_energy": "Se 77%, Sm 23%"}, {"frequency_cm-1": 128, "symmetry": "B3u (∥ a)", "relative_intensity": 97, "raman_active": false, "kinetic_energy": "Se 78%, Sm 22%"}, {"frequency_cm-1": 140, "symmetry": "Au", "relative_intensity": null, "raman_active": false, "kinetic_energy": "Se 87%"}, {"frequency_cm-1": 142, "symmetry": "B3u (∥ a)", "relative_intensity": 43, "raman_active": false, "kinetic_energy": "Se 83%"}, {"frequency_cm-1": 144, "symmetry": "B2g", "relative_intensity": null, "raman_active": true, "kinetic_energy": "Se 82%, Sm 18%"}, {"frequency_cm-1": 146, "symmetry": "B1g", "relative_intensity": null, "raman_active": true, "kinetic_energy": "Se 78%, Sm 17%"}, {"frequency_cm-1": 152, "symmetry": "B1u (∥ c)", "relative_intensity": 25, "raman_active": false, "kinetic_energy": "Se 65%, Sm 34%"}, {"frequency_cm-1": 157, "symmetry": "B1u (∥ c)", "relative_intensity": 0, "raman_active": false, "kinetic_energy": "Se 90%"}, {"frequency_cm-1": 158, "symmetry": "B2u (∥ b)", "relative_intensity": 71, "raman_active": false, "kinetic_energy": "Se 68%, Sm 16%, Cu 15%"}, {"frequency_cm-1": 166, "symmetry": "B2u (∥ b)", "relative_intensity": 6, "raman_active": false, "kinetic_energy": "Se 83%"}, {"frequency_cm-1": 167, "symmetry": "B1u (∥ c)", "relative_intensity": 100, "raman_active": false, "kinetic_energy": "Se 68%, Sm 20%"}, {"frequency_cm-1": 170, "symmetry": "Ag", "relative_intensity": null, "raman_active": true, "kinetic_energy": "Se 67%, Sm 17%, Cu 15%"}, {"frequency_cm-1": 170, "symmetry": "B3u (∥ a)", "relative_intensity": 5, "raman_active": false, "kinetic_energy": "Se 66%, Cu 32%", "motion": "stretches Cu–Se"}, {"frequency_cm-1": 171, "symmetry": "B1g", "relative_intensity": null, "raman_active": true, "kinetic_energy": "Se 67%, Cu 32%", "motion": "stretches Cu–Se"}, {"frequency_cm-1": 172, "symmetry": "B3g", "relative_intensity": null, "raman_active": true, "kinetic_energy": "Se 50%, Sm 48%"}, {"frequency_cm-1": 173, "symmetry": "B2u (∥ b)", "relative_intensity": 6, "raman_active": false, "kinetic_energy": "Se 78%, Sm 20%"}, {"frequency_cm-1": 180, "symmetry": "Ag", "relative_intensity": null, "raman_active": true, "kinetic_energy": "Se 47%, Sm 37%, Cu 16%"}, {"frequency_cm-1": 188, "symmetry": "B3g", "relative_intensity": null, "raman_active": true, "kinetic_energy": "Se 79%, Cu 20%", "motion": "stretches Cu–Se"}, {"frequency_cm-1": 190, "symmetry": "Ag", "relative_intensity": null, "raman_active": true, "kinetic_energy": "Se 91%", "motion": "stretches Cu–Se"}, {"frequency_cm-1": 200, "symmetry": "B1u (∥ c)", "relative_intensity": 0, "raman_active": false, "kinetic_energy": "Se 91%"}, {"frequency_cm-1": 200, "symmetry": "B3g", "relative_intensity": null, "raman_active": true, "kinetic_energy": "Se 81%, Sm 18%"}, {"frequency_cm-1": 209, "symmetry": "B2u (∥ b)", "relative_intensity": 2, "raman_active": false, "kinetic_energy": "Se 70%, Sm 22%"}]}, "ground_state": {"method": "r²SCAN+rVV10", "program": "our DFT code", "energy_above_hull_meV_per_atom": 0, "magnetic_order_without_4f_moments": "none"}, "notes_on_the_results": {"notes": ["The second strongest line, at 128 cm⁻¹, is 97% as strong as the strongest, so a small error could make them change places.", "The Born charges, as means over directions and each element's atoms, are 1.24 for Rb, 4.12 for Sm, 0.47 for Cu and −2.49 for Se. A line's dipole needn't follow from the mean Born charges, since their principal values run from −3.76 to −1.25 for Se."]}, "run_times": {"this_property": ["Our DFT code, r²SCAN+rVV10 finite-difference Γ-point phonons with their ground state (16 atoms, 80 k-points): 14 min on 16 vCPUs (AMD EPYC).", "Our DFT code, r²SCAN DFPT permittivity and Born charges with their ground state (16 atoms, 80 k-points, 384-point k-mesh for the field's response in a reduced basis): 12 min on 16 vCPUs (AMD EPYC).", "Together these used 6.9 vCPU-hours."]}}